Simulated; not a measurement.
{"step": "CHOH* → HCO* + H*", "face": "CoAl(110)", "about": "Part of a network of reactions for the thermal atomic layer deposition of CoAl on itself. The slab was cut from the crystal at rev-vdW-DF2's lattice (a = 2.839 Å), and is 6.2 Å thick, with its lowest 50% of atoms held and Al and Co outermost. It's the face that NiAl and RhAl have lowest in rev-vdW-DF2, and its surface energy is 5% above that of CoAl's own lowest, (210), at the middle of the film's range of chemical potentials. In rev-vdW-DF2's tests of this slab with Cl, CO and an adatom, a finer k-mesh than the energies' moved an energy of adsorption by up to 0.02 eV (0.8%), a wider cell (where the site was the same) by 0.006 eV (0.3%), and more held layers by 0.04 eV (1.9%), where the percentages are of those energies' mean size. The clean slab has no moment in rev-vdW-DF2, but r²SCAN+rVV10 has a magnetic state that is 41 meV an atom lower, which isn't used.", "method": "Plane-wave PAW DFT in our DFT code. rev-vdW-DF2 made the structures and vibrations, from starts that learned potentials proposed, and r²SCAN+rVV10, optB88-vdW and RPBE are single points on those structures. optB88-vdW is close kin to rev-vdW-DF2, so their agreement shows little, and RPBE has no dispersion, so it binds large fragments too weakly. A star marks what is adsorbed. Each fragment is alone in its cell on a clean face, where a film that grows is crowded and rough. Energies are electronic, with no zero-point energy unless they say so. The slab is Al32Co32, with its lowest 32 atoms held, in a cell of 0.91 nm² by 22.5 Å, with a dipole correction. Its k-mesh is 2×2 shifted for structures and 3×3 shifted for energies, which are extrapolated from a Gaussian smearing of 0.2 eV. Each energy had a search for lower electronic states. rev-vdW-DF2's also tested for a magnet, and the other methods have spin only where it found one. Wavenumbers are with the slab held still, so by the reduced mass the stretch of a bond to one of its atoms is too low, by up to about half where that atom is much the lighter. Reactants and products are each at their lowest found, and apart, from runs that aren't among those timed here. Atoms count as bonded within 1.22 times the sum of their covalent radii plus 0.1 Å, and hollows of different stacking aren't told apart.", "search": "The learned potential PET-MAD began 18 scans and 40 guesses with the bonds half made, and refined the lowest, which it also tried at 24 other places. Another learned potential climbed from 32 copies of the lowest tops. DFT tried 4 of the lowest paths, and a lower one may exist. Moves between sites and conformers are taken to be faster than the step. One calculator jumped between all these structures, which is the likely cause of any warning on its trajectory's energy.", "known_errors": ["Against 15 barriers of small molecules on Ru, Rh, Ir and NiAl, derived from measurements (three are those of functionals that match molecular beams, one of them RPBE), the mean absolute error was 0.41 eV (46% of the mean size) in rev-vdW-DF2, 0.50 (55%) in r²SCAN+rVV10, 0.35 (39%) in optB88-vdW and 0.16 (18%) in RPBE. On average rev-vdW-DF2 put the 7 from the gas 0.56 eV (77%) too low, the 5 splittings on the surface 0.29 eV (31%) too low and the 3 recombinations 0.28 eV (22%) too high. In rev-vdW-DF2, 29 differences between them of over 0.2 eV (0.87 on average) were 58% off, and 86% had the right sign. So rev-vdW-DF2 missed our pass mark (0.2 eV and 25%, with differences under 50% off and 85% right in sign). RPBE met it. Trends between faces are barely tested. No measured case had a halogen, a precursor or a large ligand, or was on Mo or a silicide.", "A random 162 steps were searched again on PET-MAD alone, about three times as hard and from another seed. In rev-vdW-DF2 its top was over 0.1 eV lower (about 14% of a typical barrier) in 24, and that much higher in 11. Only 10 of the lower ones were converged saddles that lead to the products, and those were at most 0.5 eV lower.", "As a test of the program alone, VASP made r²SCAN+rVV10 single points on the same structures for 1099 steps of smaller fragments without spin. Its barriers differed from our DFT code's by a mean 0.004 eV (0.6% of their mean size), and by at most 0.03."], "outcome": "The top is a saddle that was converged on DFT's forces, with a negative curvature along its mode. DFT relaxations from its two sides gave the structures before and after it. Those could stop at 0.05 eV/Å, so either may be a shelf and no true minimum.", "top_above_the_reactants_eV": {"rev-vdW-DF2": 0.61, "r²SCAN+rVV10": 0.67, "optB88-vdW": 0.61, "RPBE": 0.5, "range": "0.17 eV, 28% of their mean size (0.06 eV without RPBE)"}, "reaction_energy_eV": {"rev-vdW-DF2": -1.12, "r²SCAN+rVV10": -1.34, "optB88-vdW": -1.1, "RPBE": -0.99, "range": "0.35 eV, 31% of their mean size (0.24 eV without RPBE)", "signs": "agree"}, "rates": {"about": "By transition-state theory, at kT/h over the highest in free energy of the top and the two sides, with no tunnelling, diffusion or count of equivalent paths. Where two fragments meet, a constant is per site, and is to be multiplied by both coverages. The adsorbate's atoms vibrate harmonically on a rigid slab, with imaginary modes and those under 50 cm⁻¹ raised to that, which understates the entropy of what is loosely bound.", "°C": [200, 300, 400], "forward": {"rev-vdW-DF2_zero_point_change_to_the_top_eV": -0.18, "rev-vdW-DF2_prefactor_over_the_top_at_300_°C_per_s": "3.6e+13", "log10_rate_constant_per_s": {"rev-vdW-DF2": [8.9, 9.8, 10.4], "r²SCAN+rVV10": [8.3, 9.3, 10.0], "optB88-vdW": [8.9, 9.8, 10.4], "RPBE": [10.0, 10.7, 11.2], "range": [1.7, 1.4, 1.2], "range_without_RPBE": [0.6, 0.5, 0.4]}}, "backward": {"rev-vdW-DF2_zero_point_change_to_the_top_eV": -0.06, "rev-vdW-DF2_prefactor_over_the_top_at_300_°C_per_s": "5.0e+13", "log10_rate_constant_per_s": {"rev-vdW-DF2": [-4.2, -1.0, 1.2], "r²SCAN+rVV10": [-7.1, -3.4, -0.8], "optB88-vdW": [-3.9, -0.8, 1.4], "RPBE": [-1.6, 1.1, 3.1], "range": [5.5, 4.5, 3.9], "range_without_RPBE": [3.2, 2.6, 2.2]}}}, "in_rev-vdW-DF2": {"apart": {"CHOH*": "C to 1 Al and 2 Co; O to 1 Al", "HCO*": "C to 2 Al and 2 Co; O to 1 Al and 1 Co", "H*": "H to 2 Co"}, "along_the_path": {"before": {"eV_against_the_top_on_the_structures_mesh": -0.5, "parting_O3–H4_Å": 1.0, "bonded": "C to 1 Co"}, "top": {"eV_against_the_top_on_the_structures_mesh": 0.0, "parting_O3–H4_Å": 1.45, "bonded": "C to 1 Co; H to 1 Co"}, "after": {"eV_against_the_top_on_the_structures_mesh": -1.39, "parting_O3–H4_Å": 3.57, "bonded": "C to 1 Al and 1 Co; O to 1 Al; H to 2 Co"}}, "at_the_top": {"bonds_to_the_slab_Å": {"C1–Co(s)": [1.88], "H4–Co(s)": [1.66]}, "own_bonds_Å": {"C1–H2": 1.11, "C1–O3": 1.26}, "bader_charge_e": -0.32, "bader_charges_e": {"C1": 0.56, "H2": 0.04, "O3": -1.04, "H4": 0.12}, "work_function_eV": {"clean": 5.0, "with_it": 5.14}, "d_band_centre_of_the_bonded_atoms_when_clean_eV": -0.72, "largest_move_of_a_slab_atom_Å": 0.15, "wavenumbers_cm-1": "987i 58 156 184 395 514 560 829 961 1257 1432 2829", "structure_Å": "C1 0.00 0.00 1.81; H2 0.46 0.75 2.49; O3 -0.57 -0.94 2.43; H4 -1.07 -1.78 1.37; Co(s) 0.12 0.22 -0.05; Co(s) -1.53 -2.13 -0.18"}}, "run_times": ["a search for a fragment's poses with the learned potential PET-MAD (68 atoms): 167 s on 16 vCPUs (AMD EPYC).", "a search for a step's saddles with the learned potential PET-MAD (68 atoms): 1,450 s on 16 vCPUs (AMD EPYC).", "rev-vdW-DF2 search for a saddle and its ends in our DFT code, with the learned potential PET-MAD choosing the steps, 2 runs (68 atoms): 459 to 970 s each on 16 vCPUs (AMD EPYC).", "rev-vdW-DF2 relaxation of a slab in our DFT code (64 atoms): 17 s on 16 vCPUs (AMD EPYC).", "rev-vdW-DF2 single point on a slab in our DFT code, with a search for lower electronic states, 3 runs (64 to 68 atoms): 11 to 368 s each on 16 vCPUs (AMD EPYC).", "r²SCAN+rVV10 single point on a slab in our DFT code, with a search for lower electronic states, 2 runs (64 to 68 atoms): 62 to 97 s each on 16 vCPUs (AMD EPYC).", "optB88-vdW single point on a slab in our DFT code, with a search for lower electronic states, 2 runs (64 to 68 atoms): 23 to 51 s each on 16 vCPUs (AMD EPYC).", "RPBE single point on a slab in our DFT code, with a search for lower electronic states, 2 runs (64 to 68 atoms): 15 to 30 s each on 16 vCPUs (AMD EPYC, Intel Xeon).", "searches for saddles and their ends with a learned potential, and not DFT (68 atoms): 18 s on one shared H100.", "rev-vdW-DF2 force constants of an adsorbate by finite differences in our DFT code (68 atoms): 350 s on 16 vCPUs (AMD EPYC)."]}